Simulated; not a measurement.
{"formula": "KCdF3", "space_group": "Pnma", "property": "phonon spectrum", "method": {"name": "harmonic phonons by finite displacements in r²SCAN", "program": "The DFT code for the forces and phonopy 4.13 for the interpolation, with our own scripts for the force constants and sums", "known_error": "In our tests of r²SCAN on insulators without moments, the highest optical frequency at Γ, without any longitudinal shift, was typically 1.3% from the measured one (91 crystals) and the entropy at 298 K 1.2% (62), with nine in ten within about 6 and 4%, but one soft polar mode was 30% too low."}, "notes": ["The force constants are from frozen waves at 8 distinct wavevectors, on a superlattice that is at least 12 Å across.", "The LO–TO splitting is from Born charges and ε∞ found by perturbation theory with r²SCAN.", "The sums over the modes are given whether or not the crystal survives to each temperature, and leave out anharmonicity and thermal expansion.", "An instability between the calculated wavevectors could be missed, as could a weak one to a uniform strain.", "The Debye temperature is that of a Debye spectrum with the same mean frequency, and can lie far from the usual one, which rests on the sound waves.", "The dispersion's lines are in the reciprocal axes of the conventional cell, and run from Γ up to the wave that doubles the primitive cell. A point with * is interpolated, which is least sure for the lowest branches, and can make a real mode imaginary. At ζ = 0 the longitudinal modes have their shift for that direction.", "Wavevectors q are in the reciprocal axes of the conventional cell.", "The remaining notes are on the crystal's structure and ground state.", "The gap of a halide in r²SCAN is typically 25 to 35% too narrow, by our tests."], "values": {"has_imaginary_modes": false, "highest_frequency_cm-1": 478, "optical_frequencies_at_gamma_cm-1": [51, 60, 65, 79, 81, 83, 84, 92, 92, 94, 97, 99, 101, 102, 105, 118, 119, 122, 126, 131, 132, 136, 136, 142, 143, 148, 148, 154, 163, 169, 173, 178, 181, 184, 199, 204, 209, 209, 211, 212, 212, 214, 223, 234, 265, 298, 299, 302, 385, 388, 390, 393, 395, 399, 427, 452, 478], "frequencies_at_zone_boundary_cm-1": {"q = (0, 1/2, 0)": [36, 36, 40, 40, 63, 63, 77, 77, 84, 84, 95, 95, 97, 97, 111, 111, 118, 118, 119, 119, 123, 123, 123, 123, 131, 131, 137, 137, 158, 158, 160, 160, 178, 178, 189, 189, 189, 189, 199, 199, 210, 210, 212, 212, 225, 225, 255, 255, 299, 299, 345, 345, 387, 387, 391, 391, 446, 446, 472, 472], "q = (0, 1/2, 1/2)": [40, 40, 56, 56, 57, 57, 74, 74, 86, 86, 86, 86, 99, 99, 104, 104, 109, 109, 114, 114, 127, 127, 132, 132, 141, 141, 148, 148, 158, 158, 162, 162, 173, 173, 173, 173, 194, 194, 199, 199, 201, 201, 202, 202, 249, 249, 249, 249, 349, 349, 350, 350, 357, 357, 358, 358, 467, 467, 467, 467], "q = (1/2, 0, 1/2)": [41, 41, 52, 52, 65, 65, 77, 77, 78, 78, 84, 84, 89, 89, 95, 95, 98, 98, 111, 111, 118, 118, 121, 121, 125, 125, 142, 142, 167, 167, 170, 170, 182, 182, 185, 185, 193, 193, 197, 197, 220, 220, 220, 220, 234, 234, 265, 265, 302, 302, 385, 385, 388, 388, 397, 397, 422, 422, 456, 456], "q = (0, 0, 1/2)": [50, 50, 52, 52, 65, 65, 71, 71, 80, 80, 81, 81, 100, 100, 103, 103, 110, 110, 112, 112, 122, 122, 130, 130, 133, 133, 144, 144, 162, 162, 164, 164, 173, 173, 184, 184, 190, 190, 195, 195, 205, 205, 207, 207, 243, 243, 260, 260, 329, 329, 349, 349, 352, 352, 397, 397, 452, 452, 468, 468], "q = (1/2, 1/2, 0)": [50, 50, 50, 50, 64, 64, 64, 64, 85, 85, 85, 85, 102, 102, 102, 102, 117, 117, 117, 117, 129, 129, 129, 129, 149, 149, 149, 149, 159, 159, 159, 159, 178, 178, 178, 178, 195, 195, 195, 195, 203, 203, 203, 203, 241, 241, 241, 241, 353, 353, 353, 353, 356, 356, 356, 356, 467, 467, 467, 467], "q = (1/2, 1/2, 1/2)": [54, 54, 54, 54, 63, 63, 63, 63, 82, 82, 82, 82, 88, 88, 88, 88, 106, 106, 106, 106, 120, 120, 120, 120, 152, 152, 152, 152, 168, 168, 168, 168, 176, 176, 176, 176, 193, 193, 193, 193, 211, 211, 211, 211, 253, 253, 253, 253, 338, 338, 338, 338, 387, 387, 387, 387, 452, 452, 452, 452], "q = (1/2, 0, 0)": [55, 55, 56, 56, 65, 65, 73, 73, 78, 78, 82, 82, 89, 89, 106, 106, 107, 107, 117, 117, 126, 126, 133, 133, 134, 134, 154, 154, 160, 160, 168, 168, 169, 169, 181, 181, 187, 187, 204, 204, 207, 207, 210, 210, 234, 234, 251, 251, 328, 328, 352, 352, 354, 354, 397, 397, 453, 453, 467, 467]}, "dispersion_cm-1": {"(ζ, 0, 0)": {"ζ = 0": [0, 0, 0, 51, 60, 65, 79, 81, 83, 89, 92, 92, 94, 97, 99, 101, 102, 105, 118, 122, 125, 126, 132, 134, 136, 136, 142, 143, 148, 148, 154, 163, 173, 178, 181, 185, 199, 204, 209, 209, 211, 211, 212, 214, 222, 233, 234, 271, 298, 299, 302, 385, 390, 393, 395, 399, 427, 453, 454, 478], "ζ = 1/4*": [29, 33, 58, 62, 63, 68, 71, 72, 80, 83, 85, 88, 92, 94, 95, 103, 105, 107, 109, 121, 124, 128, 132, 133, 133, 143, 148, 153, 154, 156, 160, 163, 173, 176, 180, 184, 187, 201, 204, 204, 209, 210, 211, 217, 222, 235, 241, 264, 309, 316, 318, 360, 380, 383, 396, 398, 447, 452, 454, 476], "ζ = 1/2": [55, 55, 56, 56, 65, 65, 73, 73, 78, 78, 82, 82, 89, 89, 106, 106, 107, 107, 117, 117, 126, 126, 133, 133, 134, 134, 154, 154, 160, 160, 168, 168, 169, 169, 181, 181, 187, 187, 204, 204, 207, 207, 210, 210, 234, 234, 251, 251, 328, 328, 352, 352, 354, 354, 397, 397, 453, 453, 467, 467]}, "(0, ζ, 0)": {"ζ = 0": [0, 0, 0, 51, 64, 65, 79, 81, 83, 84, 92, 92, 94, 99, 101, 102, 105, 110, 118, 119, 122, 126, 131, 136, 136, 142, 143, 143, 148, 148, 163, 169, 172, 173, 178, 181, 185, 199, 204, 209, 211, 211, 212, 214, 223, 234, 253, 265, 298, 299, 302, 386, 388, 390, 393, 395, 427, 453, 461, 478], "ζ = 1/4*": [19, 21, 43, 48, 56, 65, 71, 81, 81, 91, 93, 95, 97, 99, 106, 109, 110, 112, 114, 119, 121, 124, 128, 131, 133, 136, 139, 145, 152, 153, 162, 166, 174, 177, 180, 182, 188, 197, 202, 204, 209, 211, 211, 217, 220, 232, 253, 261, 298, 299, 315, 378, 386, 388, 390, 392, 433, 457, 461, 477], "ζ = 1/2": [36, 36, 40, 40, 63, 63, 77, 77, 84, 84, 95, 95, 97, 97, 111, 111, 118, 118, 119, 119, 123, 123, 123, 123, 131, 131, 137, 137, 158, 158, 160, 160, 178, 178, 189, 189, 189, 189, 199, 199, 210, 210, 212, 212, 225, 225, 255, 255, 299, 299, 345, 345, 387, 387, 391, 391, 446, 446, 472, 472]}, "(0, 0, ζ)": {"ζ = 0": [0, 0, 0, 51, 60, 65, 79, 81, 84, 84, 92, 92, 94, 97, 99, 101, 105, 113, 118, 119, 122, 129, 131, 132, 136, 136, 143, 148, 148, 149, 154, 169, 171, 173, 178, 181, 185, 199, 204, 209, 209, 211, 212, 214, 223, 234, 265, 267, 298, 299, 302, 385, 388, 390, 395, 399, 427, 453, 454, 478], "ζ = 1/4*": [26, 33, 53, 61, 69, 70, 71, 75, 75, 80, 80, 89, 93, 95, 99, 102, 103, 103, 115, 118, 126, 126, 131, 136, 137, 137, 141, 150, 151, 154, 162, 167, 171, 174, 180, 185, 186, 196, 199, 202, 204, 207, 210, 214, 222, 247, 260, 265, 309, 316, 318, 362, 376, 378, 396, 398, 449, 452, 453, 476], "ζ = 1/2": [50, 50, 52, 52, 65, 65, 71, 71, 80, 80, 81, 81, 100, 100, 103, 103, 110, 110, 112, 112, 122, 122, 130, 130, 133, 133, 144, 144, 162, 162, 164, 164, 173, 173, 184, 184, 190, 190, 195, 195, 205, 205, 207, 207, 243, 243, 260, 260, 329, 329, 349, 349, 352, 352, 397, 397, 452, 452, 468, 468]}}, "density_of_states": {"bin_width_cm-1": 25, "percent_of_modes": [0, 3, 10, 12, 12, 9, 10, 10, 8, 4, 3, 0, 2, 3, 3, 5, 0, 1, 5, 0]}, "mean_frequency_cm-1": 189, "mean_frequency_by_element_cm-1": {"K": 121, "Cd": 144, "F": 227}, "debye_temperature_of_the_mean_frequency_K": 363, "widest_gap_cm-1": 27, "branch_groups": [{"branches": 48, "range_cm-1": [0, 271], "kinetic_energy_percent": {"F": 52, "K": 25, "Cd": 23}}, {"branches": 8, "range_cm-1": [298, 399], "kinetic_energy_percent": {"F": 93}}, {"branches": 4, "range_cm-1": [422, 478], "kinetic_energy_percent": {"F": 95}}], "zero_point_energy_meV_per_atom": 35.2, "vibrational_free_energy_meV_per_atom": {"50 K": 35, "100 K": 31, "200 K": 12, "298 K": -18, "600 K": -150, "1000 K": -384}, "vibrational_entropy_J_per_K_mol_atoms": {"50 K": 4.0, "100 K": 11.7, "200 K": 24.2, "298 K": 33.0, "600 K": 49.6, "1000 K": 62.2}, "isochoric_heat_capacity_J_per_K_mol_atoms": {"50 K": 7.5, "100 K": 14.9, "200 K": 20.9, "298 K": 22.8, "600 K": 24.4, "1000 K": 24.7}, "isochoric_specific_heat_at_298_K_J_per_g_K": 0.548, "mean_on_site_force_constant_N_per_m": {"K": 39, "Cd": 185, "F": 75}, "rms_displacement_along_one_axis_at_298_K_Å": {"K": 0.15, "Cd": 0.097, "F": 0.156}, "rms_displacement_along_one_axis_at_0_K_Å": {"K": 0.065, "Cd": 0.039, "F": 0.075}, "rms_displacement_by_axis_at_298_K_Å": {"K": {"a": 0.147, "b": 0.151, "c": 0.151}, "Cd": {"a": 0.095, "b": 0.098, "c": 0.099}, "F": {"a": 0.156, "b": 0.159, "c": 0.153}}}, "structure": {"cell": {"a": 6.178, "b": 8.636, "c": 6.064}, "sites": [["K", "4c", 0.0438, 0.25, 0.4895], ["Cd", "4a", 0, 0, 0], ["F", "4c", 0.4753, 0.25, 0.5794], ["F", "8d", 0.2081, 0.5418, 0.7064]], "relaxed_in": "r²SCAN", "starting_structure": "a measured one from the Crystallography Open Database"}, "ground_state": {"method": "r²SCAN", "program": "dft", "energy_above_hull_meV_per_atom": 0, "magnetic_order": "none"}, "notes_on_the_results": {"notes": ["The optical frequencies at Γ are without the shift of the longitudinal modes, which takes none above the highest.", "The zone's boundary is listed only where a wave doubles the cell. The softest mode there has 55% of its kinetic energy on Cd, 29% on F and 16% on K, and moves the atoms mostly along c."]}, "run_times": {"this_property": ["r²SCAN single point, 21 runs (20 atoms, 32 k-points): 25 to 42 s each on 4 vCPUs (AMD EPYC), summing to 11 min.", "r²SCAN single point, 60 runs (40 atoms, 16 k-points): 13 to 33 s each on 16 vCPUs, summing to 21 min.", "r²SCAN DFPT permittivity and Born charges with their ground state (20 atoms, 36 k-points): 2.2 min on 16 vCPUs (AMD EPYC).", "phonopy, phonon spectrum and thermal properties from given force constants (20 atoms): 4 s on 4 vCPUs (AMD EPYC).", "phonopy, phonon density of states from given force constants (20 atoms): 2 s on 4 vCPUs (AMD EPYC).", "phonopy, phonon dispersion from given force constants (20 atoms): 2 s on 4 vCPUs (AMD EPYC).", "Together these used 7.0 vCPU-hours."]}}